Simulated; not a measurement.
{"material": "amorphous Al₅₄Y₄₆ oxynitride with 12% N", "nominal_atomic_percent": {"Al": 22.36, "N": 7.03, "O": 51.56, "Y": 19.05}, "how_its_cells_were_made": "The learned potential PET-MAD-S 1.6 cooled 6 melts of about 99 atoms (starting temperature 3600 to 4000 K) at 79 to 88 K/ps, with its pressure corrected to DFT's, to 45% of their starting temperature, and then to 300 K in a few ps. VASP, in r²SCAN+rVV10 without spin, then relaxed each glass's atoms and volume at 0 K. Springs kept the hot anions from pairing. So fast a quench leaves more disorder than a real glass has, and the composition may really crystallise or unmix.", "cells": 6, "density": {"method": "The volume that VASP's r²SCAN+rVV10 gave after the learned potential's quench.", "known_error": "It was 4% from the measured density (root mean square) in 45 oxide glasses and dense films.", "g_per_cm3": 4.18}, "thermal_conductivity": {"method": "Calculated by the harmonic theory of Allen and Feldman, in r²SCAN+rVV10 without spin, by our plane-wave PAW DFT code. That relaxed each cell's atoms again at its volume, to 0.003 eV/Å, and found its force constants by perturbation theory, at 500 eV and Γ. They were interpolated to 4×4×4 wavevectors, with the long-ranged forces of the Born charges. A mode's diffusivity sums its couplings to the others by the heat flux, and we gave that sum's delta function a Gaussian's standard deviation of 1.3 meV, which is four spacings of the lower half of the modes. The modes have Bose–Einstein statistics, and the structure is frozen at every temperature. Anharmonicity, the long free paths of sound waves, any electrons' heat and a film's interfaces are left out.", "known_error": "It usually reads low, and it failed its check on films. For about 55 bulk oxide glasses at room temperature, it gave a median 0.8 of the measured value, and 0.65 to 1.1 for eight in ten. About a quarter of those were measured as diffusivities, which we multiplied by our own heat capacities. For 19 oxide and nitride films the median was 0.8 too, but that range was 0.5 to 1.6, and it predicted the changes between one laboratory's films no better than assuming none. In–Zn and In–Ga–Zn oxides read 0.45 to 0.75, and no oxide of Hf or Zr could be checked. Other temperatures are nearly unchecked, and the cold values can be much lower still, as Si₃N₄'s was at 100 K.", "numerical_tests": "In tests on three to fourteen oxide cells each, other k-points, a higher cutoff or HSE06 moved the value at 300 K by under 2%. Twice the atoms moved Al₂O₃'s by 2%, and SiO₂'s by −1 ± 8%. VASP's force constants, with our own sum, agreed within 3% in two cells.", "at_300_k_w_per_m_k": 0.941, "its_standard_error_over_the_cells": 0.02, "by_cell_at_300_k_w_per_m_k": {"1": 1.0, "2": 0.902, "3": 0.91, "4": 0.914, "5": 0.987, "6": 0.927}, "thermal_diffusivity_at_300_k_mm2_per_s": 0.406, "by_temperature_w_per_m_k": {"100 K": 0.443, "150 K": 0.633, "200 K": 0.771, "250 K": 0.87, "300 K": 0.941, "400 K": 1.03, "500 K": 1.08, "600 K": 1.11}}, "minimum_thermal_conductivity": {"method": "Cahill and Pohl's formula, for comparison, with the speeds of sound from Voigt's averages of VASP's r²SCAN+rVV10 elastic constants. For those a learned potential proposed how the ions follow a strain.", "known_error": "For about 75 oxides and nitrides, the value at 300 K was a median 1.0 times the measured one, and 0.7 to 1.6 for eight in ten. Such cells' Young's moduli average about a fifth under the measured ones, so the speeds are probably a tenth low.", "longitudinal_and_transverse_speeds_km_per_s": [6.34, 3.34], "at_300_k_w_per_m_k": 1.1, "at_high_temperature_w_per_m_k": 1.3}, "thermodynamics": {"method": "Our harmonic sums over the same r²SCAN+rVV10 modes of our DFT code, at constant volume.", "known_error": "They weren't checked against measurements. They leave out anharmonicity, expansion, the glass transition and the configurational entropy.", "heat_capacity_j_per_g_k": {"100 K": 0.204, "150 K": 0.324, "200 K": 0.421, "250 K": 0.497, "300 K": 0.554, "400 K": 0.63, "500 K": 0.674, "600 K": 0.701}, "vibrational_entropy_at_300_k_j_per_k_and_mole_of_atoms": 17.2, "zero_point_energy_mev_per_atom": 76.6}, "vibrations": {"method": "Our sums over the same harmonic r²SCAN+rVV10 modes and Allen–Feldman diffusivities of our DFT code, with the cells pooled. A participation ratio is 1 where all atoms share a mode's energy equally.", "known_error": "They weren't checked against measurements. In four cells of various glasses, VASP's wavenumbers agreed within about 5 cm⁻¹ (root mean square). So small a cell describes the lowest band poorly, and overstates a localised mode's participation ratio.", "columns": ["per cent of the modes", "their mean diffusivity in mm²/s", "per cent of the conductivity at 300 K", "their mean participation ratio at Γ", "per cent of the infrared intensity at Γ, by the Born charges of every cell"], "by_wavenumber_per_cm": {"0 to 50": [0.9, 1.359, 4.3, 0.14, 0.1], "50 to 100": [4.7, 0.705, 11.2, 0.22, 1.2], "100 to 150": [8.1, 0.536, 14.4, 0.26, 1.9], "150 to 200": [8.3, 0.475, 12.9, 0.34, 3.5], "200 to 250": [8.1, 0.417, 10.5, 0.43, 5.2], "250 to 300": [8.0, 0.368, 8.8, 0.46, 5.9], "300 to 350": [7.7, 0.353, 7.7, 0.44, 6.8], "350 to 400": [7.6, 0.351, 7.1, 0.42, 8.2], "400 to 450": [7.0, 0.349, 6.0, 0.39, 8.7], "450 to 500": [6.0, 0.351, 4.8, 0.37, 7.2], "500 to 550": [4.9, 0.306, 3.1, 0.35, 6.1], "550 to 600": [4.7, 0.267, 2.4, 0.29, 6.8], "600 to 650": [4.7, 0.222, 1.8, 0.26, 8.6], "650 to 700": [4.3, 0.23, 1.5, 0.23, 6.4], "700 to 750": [4.3, 0.216, 1.3, 0.2, 6.7], "750 to 800": [3.9, 0.194, 0.9, 0.18, 6.6], "800 to 850": [3.0, 0.203, 0.7, 0.14, 4.3], "850 to 900": [2.3, 0.175, 0.4, 0.09, 3.5], "900 to 950": [1.1, 0.133, 0.1, 0.04, 2.0], "950 to 1000": [0.3, 0.044, 0.0, 0.03, 0.3]}}, "dielectric_response": {"method": "Perturbation theory in r²SCAN+rVV10 by our DFT code, on a shifted 2×2×2 mesh, with the ions' part from the harmonic modes at Γ. One soft mode can dominate that part in a cell, so these are medians over every cell.", "known_error": "These weren't themselves checked against measurements. In 356 oxide cells both constants were a median 2% above those of a method in VASP, whose static constant erred by about 25% against measured oxides. That one was 1.6 to 1.8 times too high for five of nine films with much La or Zr, and only 0.4 to 0.6 of the four highest measured constants, those of Nb₂O₅, SrTa₂O₆, LaLuO₃ and a bismuth borate.", "electronic_dielectric_constant": 3.55, "static_dielectric_constant": 14.0, "mean_born_charges_e": {"Al": 2.63, "N": -2.46, "O": -2.16, "Y": 3.65}}, "run_times": ["r²SCAN+rVV10 relaxation, perturbation theory with a field and Allen–Feldman sums in our DFT code, 6 runs (99 atoms): 409 to 486 s each on 16 vCPUs (AMD EPYC)."]}